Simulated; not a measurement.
{"formula": "Sc5MoN6", "space_group": "C2/m", "property": "band gap", "method": {"name": "HSE06, without phonons or spin–orbit coupling", "program": "dft", "known_error": "In our one test on a magnet of a 4d or 5d metal HSE06's gap was about 2 eV wider than the measured one, and in 44 magnetic insulators of 3d metals it missed by 0.7 eV on average."}, "notes": ["Whether the gap is direct is judged in the zone of the magnetic cell, which is twice as large as the crystal's primitive cell and folds its bands.", "The remaining notes are on the crystal's structure and ground state.", "r²SCAN can give a metal moments that are too large, or that the real one lacks, and can choose the wrong order."], "caution": "Some of these results are doubtful; see the notes after them.", "values": {"band_gap_eV": 0.23, "gap_type": "indirect", "least_direct_gap_eV": 0.65}, "structure": {"cell": {"a": 5.456, "b": 9.459, "c": 5.466, "beta": 109.53}, "sites": [["Sc", "2a", 0, 0, 0], ["Sc", "4g", 0, 0.3332, 0], ["Sc", "4h", 0, 0.1668, 0.5], ["Mo", "2d", 0, 0.5, 0.5], ["N", "4i", 0.2523, 0, 0.7502], ["N", "8j", 0.2478, 0.3344, 0.7474]], "relaxed_in": "r²SCAN", "starting_structure": "a calculated one from the Alexandria database"}, "ground_state": {"method": "r²SCAN", "program": "dft", "energy_above_hull_meV_per_atom": 4, "band_gap_eV": 0.0, "magnetic_order": "antiferromagnetic"}, "notes_on_the_results": {"notes": ["HSE06 can hold up moments and open a false gap in a compound of a 4d or 5d metal that is really a metal, as many ruthenates and molybdates are."]}, "run_times": {"this_property": ["HSE06 single point with band energies, 2 runs (24 atoms, 75 k-points, spin-polarised): 85 s (bands at 7 k-points) and 1.8 min (bands at 6 k-points) on 32 vCPUs (AMD EPYC).", "PBEsol+U single point (24 atoms, 12 k-points, spin-polarised): 8 s on 4 vCPUs (AMD EPYC).", "HSE06 single point (24 atoms, 75 k-points, spin-polarised): 4.8 min on 32 vCPUs (AMD EPYC).", "Together these used 4.3 vCPU-hours."]}}